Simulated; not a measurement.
{"formula": "K5CmMo4O16", "space_group": "P2/m", "property": "electric field gradients and quadrupole couplings", "method": {"name": "r²SCAN", "program": "dft", "known_error": "In our tests on 74 crystals, none a known magnet or with a U, 83 quadrupole couplings lay typically 10% from the measured ones, but small ones can be far off, and in four salts with nearly degenerate d orbitals Fe's Mössbauer splittings were mostly 1.6 to 3 times too large."}, "notes": ["The gradients are for atoms at rest. Vzz is the tensor's principal value of largest size. A coupling is the size of eQVzz/h, for the isotope's tabulated quadrupole moment Q (Stone, IAEA, INDC(NDS)-0833, 2021). A site's number counts its element's sites in the structure's order.", "Spin–orbit coupling is left out, which can move the gradients at and beside Cm. In our tests it moved some heavy elements' by next to nothing, and Bi's in Bi₂Se₃ by over half.", "The gradients are those of the magnetic state, whose order, uneven filling of the orbitals or slight distortion can give a site a gradient or an asymmetry that the structure's symmetry forbids. Where it makes a site's atoms differ, the largest is given. An NQR line leaves out the hyperfine field of that order, which would split it.", "The remaining notes are on the crystal's structure and ground state.", "Nearly all the compounds of Cm from which the hull is built are copies of like elements' compounds, so a missing competing phase is likelier than usual.", "In a wide-gap oxide of Ti, V, Nb, Ta, Mo or W, the gap in r²SCAN is typically 0 to 15% below the measured edge of absorption, by our tests.", "With spin–orbit coupling a gap in r²SCAN is usually too narrow, so it needn't be nearer the real one than the gap without.", "r²SCAN can choose the wrong magnetic order, or give one to a crystal that really has none."], "caution": "The crystal's structure or ground state is in some doubt; see the notes after the results.", "values": {"sites": {"K1": {"Vzz_1e21_V_per_m2": -2.88, "asymmetry": 0.23, "Vzz_axis": "at 38° to its shortest bond (to O)", "isotope": "39K", "quadrupole_coupling_size_MHz": 4.21, "highest_NQR_line_MHz": 2.12}, "K2": {"Vzz_1e21_V_per_m2": -2.46, "asymmetry": 0.02, "Vzz_axis": "towards a neighbouring O", "isotope": "39K", "quadrupole_coupling_size_MHz": 3.58, "highest_NQR_line_MHz": 1.79}, "K3": {"Vzz_1e21_V_per_m2": -3.22, "asymmetry": 0.17, "Vzz_axis": "towards a neighbouring O", "isotope": "39K", "quadrupole_coupling_size_MHz": 4.7, "highest_NQR_line_MHz": 2.36}, "Cm": {"Vzz_1e21_V_per_m2": null}, "Mo1": {"Vzz_1e21_V_per_m2": 6.58, "asymmetry": 0.46, "isotope": "95Mo", "quadrupole_coupling_size_MHz": 3.5, "highest_NQR_line_MHz": 1.01}, "Mo2": {"Vzz_1e21_V_per_m2": -3.1, "asymmetry": 0.29, "isotope": "95Mo", "quadrupole_coupling_size_MHz": 1.65, "highest_NQR_line_MHz": 0.487}, "O1": {"Vzz_1e21_V_per_m2": -1.38, "asymmetry": 0.71, "isotope": "17O", "quadrupole_coupling_size_MHz": 0.856, "highest_NQR_line_MHz": 0.237}, "O2": {"Vzz_1e21_V_per_m2": -1.21, "asymmetry": 0.18, "isotope": "17O", "quadrupole_coupling_size_MHz": 0.751, "highest_NQR_line_MHz": 0.224}, "O3": {"Vzz_1e21_V_per_m2": 1.23, "asymmetry": 0.63, "isotope": "17O", "quadrupole_coupling_size_MHz": 0.763, "highest_NQR_line_MHz": 0.215}, "O4": {"Vzz_1e21_V_per_m2": 2.33, "asymmetry": 0.2, "isotope": "17O", "quadrupole_coupling_size_MHz": 1.44, "highest_NQR_line_MHz": 0.428}, "O5": {"Vzz_1e21_V_per_m2": 2.33, "asymmetry": 0.6, "isotope": "17O", "quadrupole_coupling_size_MHz": 1.44, "highest_NQR_line_MHz": 0.408}, "O6": {"Vzz_1e21_V_per_m2": -1.73, "asymmetry": 0.77, "isotope": "17O", "quadrupole_coupling_size_MHz": 1.07, "highest_NQR_line_MHz": 0.295}}}, "structure": {"cell": {"a": 7.794, "b": 6.08, "c": 9.595, "beta": 106.03}, "sites": [["K", "1a", 0, 0, 0], ["K", "2m", 0.4197, 0, 0.8134], ["K", "2n", 0.1525, 0.5, 0.7107], ["Cm", "1h", 0.5, 0.5, 0.5], ["Mo", "2m", 0.1886, 0, 0.4073], ["Mo", "2n", 0.2844, 0.5, 0.0937], ["O", "2m", 0.0451, 0, 0.6592], ["O", "2m", 0.2748, 0, 0.2594], ["O", "2n", 0.0961, 0.5, 0.159], ["O", "2n", 0.4792, 0.5, 0.251], ["O", "4o", 0.2758, 0.2444, 0.5086], ["O", "4o", 0.2868, 0.2674, 0.9854]], "relaxed_in": "r²SCAN", "starting_structure": "a guess, made by putting other elements into another crystal's structure, with its cell estimated from like compounds, by learned potentials and a fit to DFT's volumes"}, "ground_state": {"method": "r²SCAN", "program": "dft", "energy_above_hull_meV_per_atom": 4, "magnetic_order": "ferromagnetic", "kind_of_order_is_decided_in_this_method": false}, "notes_on_the_results": {"notes": ["In 10²¹ V/m², Vzz comes out as −48.2 (asymmetry 0.17) at Cm. That isn't given as a value, since the f shell may be partly filled, and this calculation can't be relied on for which of its orbitals are filled.", "The remaining notes are on the crystal's structure and ground state.", "The magnetic order is undecided, since the lowest states are too close to rank with confidence.", "The gap depends on the order: in r²SCAN and on the same k-points, another state, with opposed spins and no net moment, has a gap that is 0.07 eV wider."]}, "run_times": {"this_property": ["r²SCAN single point with electric field gradients (26 atoms, 90 k-points, spin-polarised): 27 s on 16 vCPUs (AMD EPYC)."]}}